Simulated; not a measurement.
{"formula": "K3Ta3O6(BO3)2", "space_group": "P-62m", "property": "elastic stiffness", "method": {"name": "r²SCAN, from the stresses under strains of about 1% with the atoms relaxed, at 0 K", "program": "dft", "known_error": "In our tests of r²SCAN on semiconductors and insulators without moments, the bulk modulus was typically 6% from the measured one (167 crystals), and the shear modulus 4%, mostly too high (57)."}, "notes": ["The constants are the independent ones, in Voigt's notation, with x along a and y in the plane of a and b.", "The first three moduli are a polycrystal's, as Hill's means of Reuss's and Voigt's bounds, and they give the sound speeds and the Debye temperature. The hydrostatic bulk modulus is a single crystal's, in the limit of zero pressure. The minimum conductivity is Cahill's estimate of what vibrations alone would carry in the same solid fully disordered, at high temperature, and isn't the crystal's.", "An elastically stable crystal can still have unstable vibrations.", "The values leave out spin–orbit coupling.", "The remaining notes are on the crystal's structure and ground state.", "In a wide-gap oxide of Ti, V, Nb, Ta, Mo or W, the gap in r²SCAN is typically 0 to 15% below the measured edge of absorption, by our tests."], "caution": "Some of these results are doubtful; see the notes after them.", "structure": {"cell": {"a": 8.804, "c": 3.904}, "sites": [["K", "3f", 0.4045, 0, 0], ["Ta", "3g", 0.7537, 0, 0.5], ["B", "2d", "1/3", "2/3", 0.5], ["O", "3f", 0.7367, 0, 0], ["O", "3g", 0.1802, 0, 0.5], ["O", "6k", 0.1879, 0.6846, 0.5]], "relaxed_in": "r²SCAN", "starting_structure": "a measured one from the Crystallography Open Database"}, "values": {"bulk_modulus_GPa": 166, "shear_modulus_GPa": 65.0, "young_modulus_GPa": 172, "poisson_ratio": 0.33, "elastically_stable": true, "elastic_constants_GPa": {"C11": 325, "C12": 120, "C13": 65.3, "C33": 341, "C44": 26.7}, "density_g_per_cm3": 5.54, "hydrostatic_bulk_modulus_GPa": 165, "bulk_modulus_bounds_GPa": [165, 166], "shear_modulus_bounds_GPa": [49.3, 80.6], "universal_anisotropy_index": 3.2, "bulk_over_shear_modulus": 2.55, "young_moduli_along_x_y_z_GPa": [276, 276, 322], "linear_compressibilities_along_x_y_z_per_TPa": [1.93, 1.93, 2.19], "longitudinal_sound_speed_km_per_s": 6.75, "transverse_sound_speed_km_per_s": 3.43, "mean_sound_speed_km_per_s": 3.84, "debye_temperature_K": 485, "minimum_lattice_thermal_conductivity_W_per_m_K": 1.4}, "measured": ["Measured: density 5.61 g/cm³ (single crystal, measured density)."], "ground_state": {"method": "r²SCAN", "program": "dft", "energy_above_hull_meV_per_atom": 0, "magnetic_order": "none"}, "notes_on_the_results": {"notes": ["The crystal is so anisotropic that its polycrystal's shear modulus, and what follows from that, is only a rough guide."]}, "run_times": {"this_property": ["r²SCAN relaxation in a fixed cell for the elastic constants, 5 runs (20 atoms, 128 k-points): from 43 s (5 steps) to 2.4 min (7 steps) on 4 vCPUs (Intel Xeon), summing to 6.8 min."]}}